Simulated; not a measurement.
{"formula": "RbNa3Ga4Se6", "space_group": "C2/m", "property": "spin–orbit splittings at the band edges", "method": {"name": "r²SCAN with spin–orbit coupling", "program": "dft", "known_error": "In our tests on 11 semiconductors with no atom heavier than tellurium, r²SCAN's split-off energies were typically 5% under the measured ones (in Carrier and Wei, arXiv:cond-mat/0403409), while its gaps are usually too narrow, and its spin splittings have had only one test against measurement (Sakano et al., arXiv:1205.3005)."}, "notes": ["The bands, and so the gap, were made self-consistent with spin–orbit coupling, with no atom moved.", "The crystal has an inversion, which with time reversal keeps every level twofold, so no band's spins are split.", "Coordinates of k are in the reciprocal axes of the conventional cell.", "The remaining notes are on the crystal's structure and ground state.", "The gap in r²SCAN+rVV10 is typically 20 to 30% too narrow, by our tests."], "structure": {"cell": {"a": 6.809, "b": 12.159, "c": 8.897, "beta": 105.1}, "sites": [["Rb", "2a", 0, 0, 0], ["Na", "2d", 0, 0.5, 0.5], ["Na", "4g", 0, 0.3358, 0], ["Ga", "8j", 0.0522, 0.1636, 0.6398], ["Se", "4i", 0.2623, 0, 0.7419], ["Se", "8j", 0.2417, 0.1782, 0.2449]], "relaxed_in": "r²SCAN+rVV10", "starting_structure": "a calculated one, made by putting other elements into a structure from the Materials Project or the Crystallography Open Database and relaxing it with the learned potential PET-OMat"}, "values": {"r²SCAN_gap_without_the_coupling_eV": 1.73, "r²SCAN_gap_with_the_coupling_eV": 1.71, "valence_top_at": "near k = (0.14, 0.01, 0.43)", "conduction_bottom_at": "zone-boundary point k = (0, 0, 0.5)", "valence_spin_splitting_meV": 0, "valence_spin_splitting_coefficient_α_eV_Å": 0, "conduction_spin_splitting_meV": 0, "conduction_spin_splitting_coefficient_α_eV_Å": 0}, "ground_state": {"method": "r²SCAN+rVV10", "program": "dft", "energy_above_hull_meV_per_atom": 28, "magnetic_order": "none"}, "notes_on_the_results": {"notes": ["Without the coupling, neither edge is a threefold level that lies clear of the other bands, so no split-off energy is given."]}, "run_times": {"this_property": ["r²SCAN single point (14 atoms, 30 k-points): 16 s on 4 vCPUs (Intel Xeon).", "r²SCAN single point (14 atoms, 120 k-points): 10 s on 16 vCPUs (Intel Xeon).", "r²SCAN single point with band energies (14 atoms, 30 k-points, bands at 78 k-points): 16 s on 16 vCPUs (Intel Xeon).", "r²SCAN single point with band energies, 2 runs (14 atoms, 30 k-points, bands at 34 k-points): 14 to 31 s each on 4 vCPUs.", "r²SCAN+SOC single point with band energies (14 atoms, 30 k-points, with a search for the band edges over many further k-points): 32 s on 16 vCPUs (Intel Xeon).", "Together these used 20 vCPU-minutes."]}}